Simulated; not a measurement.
{"formula": "YHfNi2", "space_group": "P4/mmm", "property": "optical response and colour of a metal", "method": {"name": "r²SCAN", "program": "dft", "known_error": "In our tests on 21 metals, its reflectance near 633 nm missed the measured one by 4 percentage points in the median, but by 19 to 28 in copper, TiN and AuAl₂, and in an earlier test by 38 in VN."}, "notes": ["The spectrum is that of independent particles, without local fields or spin–orbit coupling. The free electrons' damping isn't calculated, but taken as 0.1 eV. The transitions between bands are smeared by 0.1 eV, and their lifetimes, which would smooth peaks and dips, are left out.", "A reflectance is a flat surface's at normal incidence, and the colour is that of its mirror reflection in daylight. They and ε are means over polarisations. The film is free-standing and has that mean ε, and the sunlight is AM1.5G. The sphere is far smaller than the wavelength, and a value for a range is a mean over photon energy.", "The lowest plasmon is taken as the first energy at which ε₁ rises through zero with an ε₂ under 2, or under 5 if that zero is sharp. The strongest peak of energy loss can lie far higher. Over 8 eV ε₁ often grazes zero, so the plasmon can be many eV wide, and another zero could have counted. Its energy hasn't been tested against measurement."], "values": {"unscreened_plasma_energy_of_free_electrons_eV": 4.97, "least_unscreened_plasma_energy_over_polarisations_eV": 3.93, "polarisation_of_plasmon_and_onset": "across c", "lowest_plasmon_eV": 13.57, "interband_onset_eV": null, "reflectance_percent": {"450 nm": 43, "550 nm": 43, "633 nm": 42, "650 nm": 43}, "permittivity_at_633_nm": {"ε1": 0.28, "ε2": 11}, "interband_ε2": {"0.5 eV": 44, "0.75 eV": 27, "1 eV": 22, "1.25 eV": 24, "1.5 eV": 13, "2 eV": 10, "3 eV": 11, "5 eV": 11}, "colour_CIELAB": {"L*": 71, "a*": -1, "b*": -1, "C*": 1}, "sunlight_absorbed_by_an_opaque_piece_percent": 43, "daylight_through_a_10_nm_film_percent": 36, "width_of_hyperbolic_range_eV": 0.0, "absorption_of_a_small_sphere_in_water_um2_per_um3": {"400 to 700 nm": 19, "700 to 1350 nm": 8.0}, "mean_interband_ε2_from_800_to_2500_nm": 24}, "structure": {"cell": {"a": 3.224, "c": 6.737}, "sites": [["Y", "1a", 0, 0, 0], ["Hf", "1b", 0, 0, 0.5], ["Ni", "2h", 0.5, 0.5, 0.2952]], "relaxed_in": "r²SCAN", "starting_structure": "a calculated one from the Alexandria database"}, "ground_state": {"method": "r²SCAN", "program": "dft", "energy_above_hull_meV_per_atom": 54, "magnetic_order": "none"}, "notes_on_the_results": {"notes": ["The free electrons' plasma energy is 4.97 eV (5.4 across c and 3.9 along c). The plasmon is given for light polarised across c, where the crystal conducts best. That polarisation's ε₁ first rises through zero at 1.90 eV, but with an ε₂ of 8.9 that is too damped to count as a plasmon. The lowest zero that is sharp, or has little loss, is the plasmon at 13.57 eV.", "For light polarised across c, the ε₂ of the transitions between bands is already over 1 at 0.3 eV, the lowest energy that is looked at, so no onset is given. A clear window, in which it stays under 1 just above the plasmon, is looked for only where the plasmon lies under 5 eV.", "At 633 nm, by axis, ε is 0.81 + 9.1i across c and −0.79 + 14i along c. Depending on the polarisation, it reflects 39% across c and 49% along c, a contrast of 10 points.", "Between 0.5 and 5 eV, a small sphere of it in water absorbs with its most prominent peak at 1.76 eV, where its cross-section for each volume is 19 μm² per μm³ and ε is −2.8 + 8.3i for the polarisation that absorbs most. By 5 eV that cross-section has risen further, to 45. The sphere's plasmon needs ε₁ near −3.5 and a small ε₂.", "From 2.76 eV to 3.18 eV, ε₁ is negative for one polarisation and positive for another, and that is the widest of several such stretches. But to count as hyperbolic it has to be larger in size than ε₂ in both, and no such range is 0.05 eV wide. Within that stretch it comes nearest at 3.08 eV, where ε is 1.5 + 11i across c and −0.98 + 9.4i along c."]}, "run_times": {"this_property": ["r²SCAN single point with independent-particle optics (4 atoms, 800 k-points, 400-point k-mesh for the optics, 81 bands, k·p interpolation between the k-points): 42 s on 4 vCPUs (AMD EPYC)."]}}